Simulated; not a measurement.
{"formula": "SrRuIrSn2", "space_group": "P4/nmm", "property": "Mössbauer parameters", "of": {"nucleus": "119Sn"}, "method": {"name": "r²SCAN", "program": "dft", "known_error": "In our tests its isomer shifts missed 27 measured ones by 0.12 mm/s on average, and its splittings were typically a quarter off, and too large for tin(II)."}, "notes": ["The parameters are for atoms at rest. Velocities are for the γ ray of 23.87 keV. The splitting has the sign of eQVzz, for the excited level's tabulated quadrupole moment Q of −132 mb (Stone, IAEA, INDC(NDS)-0833, 2021). A site's number counts its element's sites in the structure's order.", "The isomer shift is against CaSnO₃ or SnO₂, from the density at the nucleus by a straight line that is fitted to the measured shifts of 27 sites. How well it ranks similar crystals hasn't been tested.", "Spin–orbit coupling is left out, which can move the gradients at and beside Ir and Sn. In our tests it moved some heavy elements' by next to nothing, and Bi's in Bi₂Se₃ by over half."], "structure": {"origin_choice": 2, "cell": {"a": 4.612, "c": 10.537}, "sites": [["Sr", "2c", 0.25, 0.25, 0.2354], ["Ru", "2a", 0.75, 0.25, 0], ["Ir", "2c", 0.25, 0.25, 0.6265], ["Sn", "2b", 0.75, 0.25, 0.5], ["Sn", "2c", 0.25, 0.25, 0.8802]], "relaxed_in": "r²SCAN", "starting_structure": "a calculated one from the Open Quantum Materials Database"}, "values": {"sites": {"Sn1": {"isomer_shift_mm_per_s": 1.68, "quadrupole_splitting_mm_per_s": 0.39, "Vzz_1e21_V_per_m2": -4.65, "asymmetry": 0, "Vzz_axis": "along c"}, "Sn2": {"isomer_shift_mm_per_s": 1.59, "quadrupole_splitting_mm_per_s": -0.06, "Vzz_1e21_V_per_m2": 0.69, "asymmetry": 0, "Vzz_axis": "along c (towards a neighbouring Ir)"}}, "mean_isomer_shift_mm_per_s": 1.63}, "ground_state": {"method": "r²SCAN", "program": "dft", "energy_above_hull_meV_per_atom": 92, "magnetic_order": "none"}, "notes_on_the_results": {"notes": ["By Löwdin's projections, Sn1's valence shell holds 1.35 s and 2.59 p electrons, of which the p orbital along the axis of Vzz holds 0.95 electrons, and the two across it 0.82 each on average; Sn2's valence shell holds 1.26 s and 2.73 p electrons, of which the p orbital along the axis of Vzz holds 0.93 electrons, and the two across it 0.90 each on average. These counts move charge from anions to cations, so they compare only between sites with like neighbours, and to about 0.03 electron. In our tests an imbalance of under 0.2 electron followed the gradient poorly. In a few test crystals an s electron was worth about +3.6 mm/s of shift, and a p electron −0.4."]}, "run_times": {"this_property": ["r²SCAN single point with electric field gradients (10 atoms, 1,800 k-points): 27 s on 16 vCPUs (Intel Xeon).", "r²SCAN single point with electric field gradients (10 atoms, 784 k-points): 49 s on 4 vCPUs (Intel Xeon).", "r²SCAN single point (10 atoms, 384 k-points): 60 s on 4 vCPUs (Intel Xeon).", "Together these used 14 vCPU-minutes."]}}